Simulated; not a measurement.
{"what": "Modifying a surface, as before an etch: added HCl, on hydroxylated wurtzite ZnO(0001), with 5.6 bridging OH per nm²", "coverage": "4 HCl molecules in the cell, which is 3.7 per nm², or 1/3 for each (1×1) cell of the unreconstructed face", "series": "The coverage changes, through 1, 2, 4, 6 and 8 in the cell.", "method": "Plane-wave PAW DFT in our DFT code, with a smooth cutoff centred on 570 eV, a Γ-centred 2×2 mesh, a dipole correction, and Gaussian smearing of 0.02 eV, extrapolated to zero. Slabs and gases were relaxed in r²SCAN+rVV10. RPBE, rev-vdW-DF2 and HSE06 are single points on the r²SCAN+rVV10 structures and lattice, and of those only rev-vdW-DF2 has dispersion. The cell keeps the untreated lattice, so a modified layer can be strained. Energies have no zero-point, thermal or spin–orbit terms, and none is a barrier. Each slab's energy had a search for lower electronic states, spin-polarised ones included (a lighter one in HSE06). Each gas is the lowest of a few shapes, in each functional's own lowest spin, which needn't be the measured ground state.", "starting_surface": "Zn₄₈H₁₂O₅₄, over 108.1 Å². The slab was cut from the bulk crystal, with 4 bilayers, of which the lowest 2 are held. It has one OH for every two top Zn, at places that were sought with the learned potential PET-MAD and ranked in r²SCAN+rVV10. Its back has H on half of the O, which fills its bands. The slab is undoped, so the field of the crystal's spontaneous polarisation isn't screened by carriers.", "search": "Basin hopping with short anneals, on the learned potentials PET-MAD-XS and PET-MAD-S (1.6), which have no spin, tried 6,660 structures, with the added atoms on the surface, in its bonds and beneath it. From the lowest, 200 more were tried on another learned potential. The lowest structures at a lower coverage (repeated at other sites) and with other added elements were also tried here, first on a learned potential. The surface's own atoms could move, but none was added or lost. A structure didn't count if a molecule had come off (but for a hydride that hydrogen bonds hold), if two like added atoms had bonded, if one lay among the held atoms, or if it stood over 6 Å above the starting top. DFT calculated 20 of them and relaxed 18, with PET-MAD-S choosing the optimiser's steps. The lowest in this cell needn't be the real surface's form, nor one that it can reach.", "known_errors": "This surface's values haven't been checked against measurements. On elemental metals, r²SCAN+rVV10 overbound 14 measured adatoms by a mean 12% of their bonds (0.41 eV), and RPBE erred by 5%. Against nine measured enthalpies of reactions among main-group gases, the bare electronic energies were off by a mean 2% (0.16 eV) in r²SCAN+rVV10, 8% in RPBE, 5% in rev-vdW-DF2 and 2% in HSE06. Against four of tungsten's fluorides, which also lack spin–orbit coupling, r²SCAN+rVV10 overbound by a mean 7% (0.9 eV). Removal energies haven't been checked against measurements, and aren't etch rates. They can jump by several eV between coverages, with how well the hole heals. Of about 1,600 whose remaining atoms another calculation also reached, a fifth were over 10% lower with the rest in its lowest known form. RPBE's removal energies can be far below the others'. In one test each on Si, TiN and HfO₂, relaxing the slabs in RPBE at its own volume raised them by 1, 5 and 19% (up to 0.65 eV), which closed under a fifth of that difference. A second search, twice as hard and from another seed, ended over 0.05 eV a cell above or below the first in 3 of 78 plain overlayers, and in 33 of 76 rebuilt layers. Those 33 differed by a median 3% of the mean reaction energy (0.04 eV), and four by over 10%. On the same structures and one k-point, VASP differed from our DFT code by a mean 0.7% in both 173 reaction energies (0.01 eV) and 100 removal energies (0.03 eV). Lower structures can still have been missed. A rebuilt layer's shift of levels depends on the structure that its search ended in, which all the methods share. In 76 such layers a second search moved it by a mean 22% (0.24 eV) in r²SCAN+rVV10, and by up to 2 eV, with a change of sign. It moved 78 plain overlayers' shifts by a mean 4%, and seven of those by 0.05 to 0.5 eV.", "lowest_structure_in_r²SCAN+rVV10": "Back bonds broken in the cell: 11 (11 of them to the starting surface's bridging OH, NHₓ or F). Added atoms that lie beneath a neighbour, other than H on N, O or a halogen: 0. Still whole: 0 of the 4 HCl. Formed, and still on the surface: 4 H₂O (4 bonded to an atom of the surface).", "reaction_energies_eV (negative is downhill)": [{"reaction": "HCl(g) → HCl(surface, split or whole)", "mean_from_the_starting_surface": {"r²SCAN+rVV10": -2.21, "RPBE": -1.56, "rev-vdW-DF2": -2.03, "HSE06": -1.97}, "methods_on_its_sign": "they agree", "mean_from_2_to_4_in_the_cell": {"r²SCAN+rVV10": -2.01, "RPBE": -1.33, "rev-vdW-DF2": -1.86, "HSE06": -1.73}}], "taking_off_an_atom": {"about": "The energy to take one atom of the surface into the gas, alone or with ligands from within 5 Å. PET-MAD-S ranked up to 12 unlike atoms that have enough within that reach, mostly with only their own and the nearest others, and DFT relaxed what the easiest of those left behind. That had no further search, so each value is an upper bound on its reaction's energy in this cell. A lone atom was taken from a modified site. Bonds and moves are net changes, since a like atom can drop into the hole. Only these products were tried.", "from_this_surface": [{"leaves_as": "ZnCl₂(g)", "its_unpaired_electrons_in_r²SCAN+rVV10": 0, "energy_eV": {"r²SCAN+rVV10": 4.37, "RPBE": 2.24, "rev-vdW-DF2": 3.75, "HSE06": 3.26}, "methods_on_the_sign": "they agree", "bonds_cut": {"Zn–O": 3, "Zn–Cl": 3}, "its_ligands": "It had 2 of its 2 ligands already.", "atoms_tried": 11, "largest_move_of_the_rest_Å": 0.37}, {"leaves_as": "H₂O(g)", "its_unpaired_electrons_in_r²SCAN+rVV10": 0, "energy_eV": {"r²SCAN+rVV10": 1.32, "RPBE": 0.77, "rev-vdW-DF2": 1.24, "HSE06": 1.06}, "methods_on_the_sign": "they agree", "bonds_cut": {"Zn–O": 1, "O–H": 1}, "net_bonds_gained_by_the_rest": {"Zn–Cl": 1, "Zn–O": 2}, "its_ligands": "It had 1 of its 2 ligands, and took 1 from other atoms.", "atoms_tried": 12, "largest_move_of_the_rest_Å": 1.61}]}, "the_modified_layer": {"about": "All in r²SCAN+rVV10, as means over each group. For the surface's own atoms, two numbers are the values before and after the modification. Bonds are judged by distance. A back bond joins two of the starting surface's atoms, other than H and terminal groups, and counts as broken once it's 25% longer or another atom has gone into it. ICOHP (more negative for a stronger covalent bond, and not a bond energy) and the bond order ICOBI come from our DFT code's own, still provisional projection, and compare only between bonds of the same elements. Bader's charges are left out where their basins are in doubt. Löwdin's depend on the projection, and show only trends.", "added_atoms": [{"atoms": "2 Cl, bonded to 1 Zn", "height_over_those_Å": 2.25, "Bader_charge_e": -0.68, "Löwdin_charge_e": -0.6, "Cl–Zn": {"length_Å": 2.272, "ICOHP_eV": -1.99, "ICOBI": 0.29}}, {"atoms": "1 Cl, bonded to 2 Zn", "height_over_those_Å": 1.85, "Bader_charge_e": -0.65, "Löwdin_charge_e": -0.6, "Cl–Zn": {"length_Å": 2.423, "range_Å": [2.34, 2.5], "ICOHP_eV": -1.43, "ICOBI": 0.22}}, {"atoms": "1 Cl, bonded to 3 Zn", "height_over_those_Å": 1.78, "Bader_charge_e": -0.65, "Löwdin_charge_e": -0.61, "Cl–Zn": {"length_Å": 2.583, "range_Å": [2.32, 2.73], "ICOHP_eV": -1.05, "ICOBI": 0.17}}, {"atoms": "4 H, bonded to 1 O", "height_over_those_Å": 0.26, "Bader_charge_e": 0.64, "Löwdin_charge_e": 0.4, "H–O": {"length_Å": 0.997, "range_Å": [0.97, 1.02], "ICOHP_eV": -8.72, "ICOBI": 0.69}}], "lowest_and_highest_added_atom_over_the_starting_top_Å": [-0.37, 0.07], "mean_distance_to_the_nearest_like_added_atom_Å": {"Cl": 3.77, "H": 3.53}, "the_surface's_atoms": [{"atoms": "4 O, bonded to 1 H of the added atoms", "rise_Å": 0.65, "Bader_charge_e": [-1.25, -1.24], "change_of_Löwdin_charge_e": 0.24, "back_bonds_an_atom": {"before": 3.0, "kept": 1.0, "broken": 2.0}, "kept_back_bonds": {"to": "Zn", "length_Å": [2.144, 2.017], "ICOHP_eV": [-1.42, -1.76], "ICOBI": [0.189, 0.211]}}, {"atoms": "5 Zn, bonded to 1 Cl of the added atoms", "rise_Å": 0.05, "Bader_charge_e": [1.31, 1.27], "change_of_Löwdin_charge_e": -0.02, "back_bonds_an_atom": {"before": 4.4, "kept": 3.2, "broken": 1.2}, "kept_back_bonds": {"to": "O", "length_Å": [1.984, 1.99], "ICOHP_eV": [-1.96, -1.93], "ICOBI": [0.255, 0.247]}}, {"atoms": "1 Zn, bonded to 2 Cl of the added atoms", "rise_Å": 0.0, "Bader_charge_e": [1.34, 1.29], "change_of_Löwdin_charge_e": -0.04, "back_bonds_an_atom": {"before": 5.0, "kept": 3.0, "broken": 2.0}, "kept_back_bonds": {"to": "O", "length_Å": [2.029, 2.008], "ICOHP_eV": [-1.78, -1.85], "ICOBI": [0.236, 0.242]}}], "broken_back_bonds_in_the_cell": 11}, "levels_eV": {"about": "The edges are the highest filled and lowest empty levels on the mesh, from the vacuum over the top face. The whole slab's are often states of its untreated back. They are a thin slab's, which may be surface states, and aren't the bulk's ionisation energy or electron affinity.", "edges": {"r²SCAN+rVV10": {"before": {"whole_slab": [-4.23, -2.66]}, "after": {"whole_slab": [-6.6, -4.86]}}, "HSE06": {"before": {"whole_slab": [-5.0, -2.15]}, "after": {"whole_slab": [-7.53, -4.5]}}}, "rise_of_the_vacuum_level_over_the_held_atoms'_potential": {"r²SCAN+rVV10": 2.34, "RPBE": 2.24, "rev-vdW-DF2": 2.19, "HSE06": 2.51}}, "other_structures": {"others_that_r²SCAN+rVV10_relaxed_to_within_0.01_to_0.2_eV_a_cell": 4, "some_with_other_sites_or_bonds (which needn't be the next lowest)": [{"r²SCAN+rVV10_energy_above_this_one_eV_a_cell": 0.22, "added_atoms": "4 H bonded to 1 O; 3 Cl bonded to 2 Zn; 1 Cl bonded to 1 Zn. Broken bonds of the surface's own: 11."}]}, "structure": {"about": "Relaxed in r²SCAN+rVV10, in Cartesian Å, and without its 78 deepest atoms.", "cell": [[11.174, 0.0, 0.0], [-5.587, 9.677, 0.0], [0.0, 0.0, 31.0]], "added": ["H 8.58 3.59 13.73", "Cl 0.80 1.83 13.71", "Cl 6.86 5.00 13.71", "H 2.78 0.56 13.70", "H 2.25 8.68 13.51", "H 5.12 8.43 13.50", "Cl -0.56 5.87 13.35", "Cl 2.97 5.16 13.29"], "others": ["H 1.07 7.64 13.91", "H 9.40 0.32 13.89", "H 6.11 7.17 13.79", "H -1.21 2.81 13.73", "H 5.49 3.03 13.55", "H 4.22 1.14 13.40", "O 1.27 8.41 13.37", "O 6.04 8.04 13.36", "O 3.71 9.20 13.35", "O 3.65 0.31 13.33", "O 9.08 2.85 13.33", "O 5.12 2.42 12.90", "Zn 3.75 3.22 11.57", "Zn 0.88 4.86 11.57", "Zn 6.48 4.83 11.46", "Zn 0.86 1.62 11.46", "Zn 3.63 9.63 11.46", "Zn 0.84 8.10 11.44", "Zn -1.83 6.33 11.43", "Zn 6.26 1.67 11.41", "Zn 3.60 6.33 11.39", "Zn 6.39 7.99 11.39", "Zn -2.00 9.63 11.34", "Zn 9.24 3.13 11.31", "O 1.85 3.25 10.91", "O 7.32 0.10 10.86", "O -3.70 6.45 10.84", "O -3.89 9.63 10.82", "O -1.02 8.03 10.82", "O 7.36 3.20 10.80", "O 4.50 7.95 10.78", "O 1.72 6.48 10.77", "O 10.18 1.52 10.77", "O 4.67 4.80 10.74", "O -0.96 4.70 10.71", "O 4.44 1.54 10.62"]}, "beyond_DFT": {"method": "The RPA is exact exchange and the random-phase approximation's correlation on PBEsol's orbitals, in our DFT code, as single points without spin on the r²SCAN+rVV10 structures, and rSE adds renormalised single excitations. The slabs have one shifted k-point, or 2×2 where that needed a large correction, and 10 Å or more of vacuum, and the response a cutoff of 200 eV, with our DFT code's own corrections for the mesh and that cutoff. A 2×2 mesh moved three such energies by at most 2%, and six with large corrections by 1 to 22% (about 0.02 eV at most). 400 eV moved three on Si(100) by about 1%. These values haven't been checked against measurements.", "k_mesh": "1×1", "reaction": "HCl(g) → HCl(surface, split or whole)", "mean_from_the_starting_surface_eV": {"RPA": -1.97, "RPA+rSE": -1.95}}, "run_times": ["r²SCAN+rVV10 relaxation of the starting surface in our DFT code, with other functionals' single points (114 atoms): 723 s on 16 vCPUs (AMD EPYC).", "r²SCAN+rVV10 relaxations of a gas in our DFT code, with other functionals' single points, 3 runs (2 to 3 atoms): 291 to 800 s each on 8 vCPUs (AMD EPYC).", "r²SCAN+rVV10 relaxations with the treatment undone, in our DFT code (114 atoms): 96 s on 16 vCPUs (AMD EPYC).", "HSE06 single points in our DFT code, from r²SCAN+rVV10's states, 2 runs (114 to 122 atoms): 49 to 82 s each on one H200.", "basin hopping on the learned potentials PET-MAD-XS and PET-MAD-S (1.6), 2 runs (122 atoms): 1,625 to 2,654 s each on 16 vCPUs (AMD EPYC, Intel Xeon).", "random changes to structures, with no calculation: 9 s on 4 vCPUs (AMD EPYC).", "relaxations with a learned potential, and not DFT, 3 runs (122 atoms): 2 to 38 s each on one shared H100.", "r²SCAN+rVV10 relaxations of a coverage's candidates in our DFT code, with other functionals' single points (122 atoms): 7,067 s on 16 vCPUs (Intel Xeon).", "r²SCAN+rVV10 relaxations of the surfaces that products leave behind, in our DFT code, with other functionals' single points (119 atoms): 2,557 s on 16 vCPUs (Intel Xeon).", "the RPA on PBEsol's orbitals, in our DFT code, 2 runs (114 to 122 atoms): 41 to 43 s each on one H200.", "the RPA on PBEsol's orbitals, in our DFT code (2 atoms): 12 s on one H100."]}